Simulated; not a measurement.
{"formula": "MnRuP", "space_group": "P-62m", "property": "plasma frequency and Fermi velocity", "method": {"name": "r²SCAN", "program": "The DFT code and BoltzTraP2 26.3.1", "known_error": "In our tests on 28 metals, its plasma frequencies missed the measured ones by 13% in the median and were mostly too high, most of all in the magnets Fe and FeSn, at 1.7 and 2.6 times the measured."}, "notes": ["BoltzTraP2 interpolated the bands from 160 irreducible k-points. The sums over the Fermi surface are at 300 K, without spin–orbit coupling. The plasma frequency is Drude's, unscreened. All electrons are taken to have one mean free path λ, which isn't calculated. Correlations that make electrons heavier are left out.", "These are the figures of the magnetic order that is given, and can change much with that order.", "The remaining notes are on the crystal's structure and ground state.", "r²SCAN can give a metal moments that are too large, or that the real one lacks, and can choose the wrong order.", "r²SCAN's large moments on Mn made several metals' volumes over 5% too large in our tests."], "caution": "The crystal's structure or ground state is in some doubt; see the notes after the results.", "structure": {"cell": {"a": 6.293, "c": 3.506}, "sites": [["Mn", "3f", 0.4029, 0, 0], ["Ru", "3g", 0.7416, 0, 0.5], ["P", "1a", 0, 0, 0], ["P", "2d", "1/3", "2/3", 0.5]], "relaxed_in": "r²SCAN", "starting_structure": "a calculated one from the Open Quantum Materials Database"}, "values": {"plasma_frequency_eV": 3.03, "rms_fermi_velocity_1e5_m_per_s": 4.18, "resistivity_times_mean_free_path_1e-16_ohm_m2": 23.9, "lowest_plasma_frequency_eV": 2.16, "highest_plasma_frequency_eV": 4.26, "resistivity_times_mean_free_path_along_best_axis_1e-16_ohm_m2": 12.1, "resistivity_times_mean_free_path_along_worst_axis_1e-16_ohm_m2": 46.8, "spin_polarisation_of_current_percent": -56}, "ground_state": {"method": "r²SCAN", "program": "dft", "energy_above_hull_meV_per_atom": 14, "magnetic_order": "ferromagnetic"}, "notes_on_the_results": {"notes": ["The plasma frequency is 2.16 eV in the ab plane and 4.26 along c, with a root mean square of 3.03.", "The resistivity times λ is 46.8 × 10⁻¹⁶ Ω m² in the ab plane and 12.1 along c, with a harmonic mean of 23.9.", "The mean plasma frequency is 1.43 eV for the majority spin and 2.67 eV for the minority spin, which add in squares. In these sums the two spins have 0.05 and 0.22 states per eV and atom, with root-mean-square velocities of 4.53 and 4.10 × 10⁵ m/s. With one relaxation time, the current's spin polarisation is 56%, in favour of the minority spin.", "The remaining notes are on the crystal's structure and ground state.", "The crystal lies 14 meV per atom above another structure of this formula, one built by analogy with a form of MnFeP, in space group Pnma."]}, "run_times": {"this_property": ["r²SCAN single point with band energies, 3 runs (9 atoms, 896 k-points, spin-polarised): from 12 s (bands at 160 k-points) to 32 s (bands at 70 k-points) on 16 vCPUs, summing to 73 s.", "BoltzTraP2, band interpolation and Boltzmann transport, 2 runs (9 atoms, 8 bands): 8 s (70 irreducible k-points) and 8 s (160 irreducible k-points) on 4 vCPUs (AMD EPYC).", "Together these used 21 vCPU-minutes."]}}